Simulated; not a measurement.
{"formula": "Na2CeAs2", "space_group": "P-3m1", "property": "spin–orbit splittings at the band edges", "method": {"name": "r²SCAN with spin–orbit coupling", "program": "dft", "known_error": "In our tests on 11 semiconductors with no atom heavier than tellurium, r²SCAN's split-off energies were typically 5% under the measured ones (in Carrier and Wei, arXiv:cond-mat/0403409), while its gaps are usually too narrow, and its spin splittings have had only one test against measurement (Sakano et al., arXiv:1205.3005)."}, "notes": ["The bands, and so the gap, were made self-consistent with spin–orbit coupling, with no atom moved.", "The crystal has an inversion, which with time reversal keeps every level twofold, so no band's spins are split.", "Coordinates of k are in the reciprocal axes of the conventional cell.", "The remaining notes are on the crystal's structure and ground state.", "r²SCAN leaves the 4f electron of trivalent Ce at the Fermi level, which can make an insulator a metal. A partly filled 4f shell has several states in r²SCAN, and a calculation can end in one that is up to 0.1 eV per atom above the lowest."], "caution": "The crystal's structure or ground state is in some doubt; see the notes after the results.", "structure": {"cell": {"a": 4.459, "c": 7.359}, "sites": [["Na", "2d", "1/3", "2/3", 0.3754], ["Ce", "1a", 0, 0, 0], ["As", "2d", "1/3", "2/3", 0.7998]], "relaxed_in": "r²SCAN+rVV10", "starting_structure": "a calculated one, made by putting other elements into a structure from the Materials Project or the Crystallography Open Database and relaxing it with the learned potential PET-OMat"}, "values": {"r²SCAN_gap_without_the_coupling_eV": 0.78, "r²SCAN_gap_with_the_coupling_eV": 0.71, "valence_top_at": "near k = (0.15, 0.12, 0)", "conduction_bottom_at": "A", "valence_spin_splitting_meV": 0, "valence_spin_splitting_coefficient_α_eV_Å": 0, "conduction_spin_splitting_meV": 0, "conduction_spin_splitting_coefficient_α_eV_Å": 0}, "ground_state": {"method": "r²SCAN+rVV10", "program": "dft", "energy_above_hull_meV_per_atom": 44, "magnetic_order": "none"}, "notes_on_the_results": {"notes": ["Without the coupling, neither edge is a threefold level that lies clear of the other bands, so no split-off energy is given.", "The remaining notes are on the crystal's structure and ground state.", "At its size, the gap in r²SCAN+rVV10 is typically 20 to 40% too narrow, by our tests, and can be under half the real one.", "Its Ce comes out tetravalent, with no moment, which is doubtful in a compound without N, O, F or Cl: in our tests Ce was trivalent in all 30 such compounds that had a gap and a measured structure, though most of their formulas ask for that. So the real crystal, if it exists, may have moments on Ce, and then a narrower gap or none, whatever the method's usual error."]}, "run_times": {"this_property": ["r²SCAN single point, 2 runs (5 atoms): 6 s (75 k-points) and 13 s (375 k-points) on 4 vCPUs (Intel Xeon).", "r²SCAN single point with band energies, 2 runs (5 atoms, 240 k-points): 11 s (bands at 22 k-points) and 22 s (bands at 140 k-points) on 4 vCPUs (Intel Xeon).", "r²SCAN+SOC single point with band energies (5 atoms, 144 k-points, with a search for the band edges over many further k-points): 6 s on 16 vCPUs (Intel Xeon).", "Together these used 5.1 vCPU-minutes."]}}